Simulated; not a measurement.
{"formula": "Ti2Mn2C3", "space_group": "C2/m", "property": "Bader charges", "method": {"name": "r²SCAN, with Bader's analysis of the density", "program": "our DFT code", "known_error": "In our tests on over 100 crystals, our DFT code's and VASP's mean charges of an element differed by 0.01 e in the median, and by about 0.3 e at most, in perchlorates, where our DFT code's match a calculation with all the electrons."}, "notes": ["Sites are numbered by element in the order of the structure's list, and are given only where an element's atoms differ by 0.05 e or more.", "A Bader charge is not an oxidation state: in a salt it's usually smaller, and in an alloy it also counts how the atoms share the space.", "Our own script averages the atoms' charges, and gives any maximum of the density on a bond between two like atoms of a non-metal or metalloid to those atoms.", "Electrons between the atoms, as in an electride, count as an atom's unless the density has a maximum there.", "The remaining notes are on the crystal's structure and ground state.", "r²SCAN can give a metal moments that are too large, or that the real one lacks, and can choose the wrong order."], "caution": "The crystal's structure or ground state is in some doubt; see the notes after the results.", "structure": {"cell": {"a": 10.034, "b": 3.005, "c": 5.054, "beta": 103.86}, "sites": [["Ti", "4i", 0.3787, 0, 0.1326], ["Mn", "4i", 0.1377, 0, 0.3551], ["C", "2a", 0, 0, 0], ["C", "4i", 0.2476, 0, 0.7423]], "relaxed_in": "r²SCAN", "starting_structure": "a calculated one from the Alexandria database"}, "values": {"mean_charges_e": {"Ti": 1.7, "Mn": 0.83, "C": -1.69}, "charges_of_unlike_sites_e": {"C1": -1.79, "C2": -1.64}, "mean_basin_volumes_Å3": {"Ti": 8.6, "Mn": 11.3, "C": 11.4}}, "ground_state": {"method": "r²SCAN", "program": "our DFT code", "energy_above_hull_meV_per_atom": 54, "magnetic_order": "antiferromagnetic"}, "notes_on_the_results": {"notes": ["The remaining notes are on the crystal's structure and ground state.", "In its magnetic order, a distortion strains the crystal by up to 0.6% and shifts atoms by up to 0.04 Å, which is averaged out in the structure that is given."]}, "run_times": {"this_property": ["Our DFT code, r²SCAN single point with Bader charges (14 atoms, 630 k-points, spin-polarised): 89 s on 16 vCPUs (AMD EPYC)."]}}